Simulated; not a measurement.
{"title": "Diffusion of Sc through HfB₂, by Hf vacancies", "series": ["Guests in HfB₂, on the Hf site", "Sc in conducting borides, oxides and phosphides, on a metal's site"], "method": "Plane-wave PAW DFT in our DFT code, in a neutral periodic cell of the ideal crystal, of fixed size, at 0 K, with no zero-point energy or spin–orbit coupling. The learned potential PET-OMat-S 1.0 proposed starting structures, and gives none of the values. r²SCAN relaxed them with quicker settings: a 2×2×2 k-mesh, a smearing of 0.2 eV, coarser grids, larger cores for a host's late metals, and plane waves that fade out around 390 eV. r²SCAN's energies are single points at those structures, on a 5×5×5 mesh (interpolated from a coarser one) with that cutoff at 390 eV and a search for lower electronic and magnetic states, and are extrapolated from a smearing of 0.1 eV to none. PBEsol, RPBE and optB86b-vdW gave single points on the coarse mesh, with spin only where r²SCAN has moments and with those structures stretched to each one's own lattice, and take r²SCAN's correction for the mesh.", "search": "The potential found 7 forms and tried 37 paths between them. r²SCAN then made 13 relaxations, screened the saddles that could matter by single points, and made 9 climbing-image elastic bands, from bent starts. No saddle's vibrations were calculated. The search allows one vacancy, within 5.7 Å of the guest, and at most one host atom on a wrong site, so it leaves out clusters of vacancies. This is diffusion through the perfect lattice, while in a real film grain boundaries are often much faster.", "definitions": "The migration barrier is the highest saddle of the lowest path found on which the guest can travel without end, over the defect's lowest form. The pair has to travel as a whole, so the vacancy must also get round the guest, or leave it and come back. A binding energy is positive where the two attract. The activation energies are the highest saddle over the lone guest on its site, with and without the cost of making the vacancy, and hold at low temperature while few guests are paired. But where a vacancy costs less than the binding energy, most guests on these sites are paired in equilibrium, so the one with equilibrium vacancies counts from the pair, and equals the migration barrier. Clusters aren't allowed for. A guest that prefers another sort of site has to pay that difference too. A removed host atom goes to a reservoir at either of two limits. Each is where the host meets that pure element (hexagonal close-packed Hf; α-rhombohedral B) or, if that comes first, where the other element's vacancies cost nothing. Each method has its own limits, which are named as in r²SCAN. These are outer bounds, which ignore antisites, the host's other compounds and any that the guest would form. A relaxation volume is by how much the defect would swell the crystal at a fixed shape (which the bulk modulus also assumes), and directions are on the conventional cell's three axes.", "known_errors": "Against measurements, the main method's activation energies with equilibrium vacancies, taken at a pure element's chemical potential or midway between the two and not at these records' narrower limits, were 51% off on average (2.25 eV, and at worst 101% too high, for Mo in MoSi₂) for 10 cases in TiC, ZrC, NbC, NiAl, MoSi₂, TiSi₂, CoSi₂ and TiN, and 9 were too high. That misses our mark for the values. The other functionals erred alike. The cell's size and the search's limits explain a part. The rest, which wasn't tested, is probably that real samples are off stoichiometry, and diffuse by clusters of defects or along boundaries. So diffusion in a real film may be many decades faster. The barrier wasn't checked apart from the other terms. In tests, a final mesh 1.6 times as dense moved 9 barriers by 0.01 eV on average (0.4% of their size, and 0.03 eV at most), and 21 vacancies' formation energies by 0.03 eV on average (1.4% of their size, and 0.13 eV at most). Cells of twice the size moved 14 barriers by 0.09 eV on average (3.0% of their size, and 0.39 eV at most), and 12 vacancies' formation energies by 0.07 eV on average (2.3% of their size, and 0.29 eV at most). VASP in our DFT code's place moved 7 barriers by 0.01 eV on average (0.3% of their size, and 0.02 eV at most), and 4 vacancies' formation energies by 0.01 eV on average (0.3% of their size, and 0.02 eV at most). The search can miss a lower path or form. Of 53 routes that a test searched again, twice as hard and with other potentials, 4 ended with a saddle or a resting form over 0.1 eV lower, and 2 with one that much higher, by up to 23% of the barrier. Binding energies are less sure in proportion. The denser mesh moved 7 of them by 0.03 eV on average (9% of their size, and 0.06 eV at most), and the larger cells moved 10 by 0.04 eV (10%, and 0.14 eV at most).", "host": {"name": "HfB₂", "structure": "AlB₂ type", "space_group": "P6/mmm (191)", "r²SCAN lattice constants, Å": [3.137, 3.137, 3.479], "r²SCAN bulk modulus, GPa": 258, "supercell": "192 sites, at least 12.55 Å from their images", "formation energy, eV per atom": {"r²SCAN": -1.07, "PBEsol": -1.08, "RPBE": -0.98, "optB86b-vdW": -1.04}, "r²SCAN mean Bader charges, e": {"Hf": 1.7, "B": -0.85}, "r²SCAN chemical potentials, in eV from the pure elements'": {"Hf-rich": {"Hf": 0.0, "B": -1.6}, "B-rich": {"Hf": -3.21, "B": 0.0}}}, "values": {"migration barrier, eV": {"r²SCAN": 6.48, "PBEsol": 6.54, "RPBE": 6.2, "optB86b-vdW": 6.35}, "vacancy's formation energy, eV": {"against pure Hf": {"r²SCAN": 4.62, "PBEsol": 5.1, "RPBE": 4.33, "optB86b-vdW": 4.76}, "Hf-rich": {"r²SCAN": 4.62, "PBEsol": 5.1, "RPBE": 4.33, "optB86b-vdW": 4.76}, "B-rich": {"r²SCAN": 1.41, "PBEsol": 1.86, "RPBE": 1.39, "optB86b-vdW": 1.63}}, "activation energy with equilibrium vacancies, eV": {"Hf-rich": {"r²SCAN": 11.31, "PBEsol": 11.85, "RPBE": 10.7, "optB86b-vdW": 11.29}, "B-rich": {"r²SCAN": 8.1, "PBEsol": 8.61, "RPBE": 7.77, "optB86b-vdW": 8.17}}, "binding energy of the lowest pair, eV": {"r²SCAN": -0.2, "PBEsol": -0.2, "RPBE": -0.17, "optB86b-vdW": -0.19}, "activation energy at a fixed concentration of vacancies, eV": {"r²SCAN": 6.69, "PBEsol": 6.75, "RPBE": 6.37, "optB86b-vdW": 6.54}, "r²SCAN binding energy of a pair 5.43 Å apart, eV": -0.2, "the path's highest hop that moves the guest": {"in which": "the guest moves 3.06 Å", "its top over the lowest pair, eV": {"r²SCAN": 5.28, "PBEsol": 5.34, "RPBE": 5.03, "optB86b-vdW": 5.2}}, "directions": "That barrier is for travel within the (0 0 1) plane or any equivalent. A vacancy that goes further than 5.7 Å from the guest wasn't tried, and might open more directions at that barrier.", "migration barrier in all three dimensions (an upper bound), eV": {"r²SCAN": 9.02, "PBEsol": 9.1, "RPBE": 8.55, "optB86b-vdW": 8.89}, "agreement": "r²SCAN, PBEsol, RPBE and optB86b-vdW put the migration barrier from 6.20 to 6.54 eV, a spread of 5% of r²SCAN's value."}, "rates": {"about": "Each is log₁₀ of a rate in s⁻¹, as ν exp(−E/kT) with that functional's energy. ν is 4.3 THz, the frequency in a sine-shaped well of the limiting hop's r²SCAN height, length and mass. That leaves out the entropy and the number of equivalent hops, which can add two or more decades, and an error of 0.1 eV is 0.75 decades at 400 °C.", "one pair's passages over the highest saddle": {"100 °C": {"r²SCAN": -74.9, "PBEsol": -75.8, "RPBE": -71.1, "optB86b-vdW": -73.1}, "400 °C": {"r²SCAN": -35.9, "PBEsol": -36.4, "RPBE": -33.8, "optB86b-vdW": -34.9}, "800 °C": {"r²SCAN": -17.8, "PBEsol": -18.1, "RPBE": -16.5, "optB86b-vdW": -17.2}}}, "the lowest form, in r²SCAN": {"form": "The guest is on a site of Hf, 0.01 Å from its centre. Empty site: Hf (5.4 Å from the guest).", "guest's nearest atoms' distances, Å": {"B": [2.5, 2.5, 2.5, 2.5, 2.51, 2.51, 2.51, 2.51, 2.51, 2.51, 2.52, 2.52], "Hf": [3.13, 3.13, 3.14, 3.15, 3.15, 3.15]}, "guest's Bader charge, e": 1.55, "guest's Bader volume, Å³": 9.0, "guest's moment, μB": 0.0, "relaxation volume, Å³": -2.9, "atoms around the guest (x y z from it, Å)": "B -1.57 0.90 -1.73; B -1.57 0.90 1.73; B 0.00 -1.81 1.73; B 0.00 -1.81 -1.73; B 0.00 1.81 1.73; B 0.00 1.81 -1.73; B 1.57 -0.90 1.73; B 1.57 -0.90 -1.73; B 1.57 0.91 1.73; B 1.57 0.91 -1.73; B -1.57 -0.91 1.74; B -1.57 -0.91 -1.74; Hf -1.56 2.72 0.00; Hf 1.57 -2.71 0.00; Hf 3.14 0.00 0.00; Hf 1.57 2.72 0.00; Hf -1.60 -2.71 0.00; Hf -3.15 -0.03 0.00; Hf 0.01 0.00 3.48; Hf 0.01 0.00 -3.48"}, "the highest saddle, in r²SCAN": {"on a hop in which": "an atom of Hf moves 3.06 Å", "that atom's nearest atoms' distances, Å": {"B": [2.18, 2.18, 2.26, 2.26, 2.79, 2.79, 2.79, 2.8], "Sc": [2.66]}, "guest's nearest atoms' distances, Å": {"B": [2.43, 2.43, 2.46, 2.46, 2.46, 2.46, 2.55, 2.55, 2.55, 2.55, 2.81, 2.81], "Hf": [2.66, 3.02, 3.02, 3.09, 3.1]}, "guest's Bader charge, e": 1.45, "guest's Bader volume, Å³": 9.1, "guest's moment, μB": 0.0, "relaxation volume, Å³": 3.2, "atoms around the guest (x y z from it, Å)": "B 0.00 1.68 1.76; B 0.00 1.68 -1.76; B 1.55 0.75 1.75; B 1.55 0.75 -1.75; B -1.56 0.75 1.75; B -1.56 0.75 -1.75; B 1.53 -1.09 1.73; B 1.53 -1.09 -1.73; B -1.53 -1.09 1.73; B -1.53 -1.09 -1.73; Hf 0.00 -2.66 0.00; B 0.00 -1.92 -2.05; B 0.00 -1.92 2.05; Hf 1.57 2.58 0.00; Hf -1.57 2.58 0.00; Hf 3.09 -0.19 0.00; Hf -3.09 -0.19 0.00"}, "path": {"about": "Energies here are r²SCAN's with the quicker settings, over form A, which is the lowest with the final ones. These hops can be repeated without end, and each round advances the guest by 1.57 Å along [1 0 0] on average.", "forms": {"A": {"energy, eV": 0.0, "form": "The guest is on a site of Hf, 0.01 Å from its centre. Empty site: Hf (5.4 Å from the guest)."}, "B": {"energy, eV": 0.18, "form": "The guest is on a site of Hf, 0.04 Å from its centre. Empty site: Hf (3.1 Å from the guest)."}}, "hops": [{"from": "B", "to": "B", "in which": "an atom of Hf moves 3.06 Å", "top, eV": 6.49}, {"from": "B", "to": "B", "in which": "the guest moves 3.06 Å", "top, eV": 5.3}]}, "run_times": ["r²SCAN relaxation of the perfect supercell, in our DFT code (192 atoms): 156 s on 16 vCPUs (AMD EPYC).", "r²SCAN single points at the full cutoff, on the fine mesh with a search for lower electronic states, and on the coarse mesh, in our DFT code, 2 runs (191 to 192 atoms): 618 to 820 s each on 32 vCPUs (AMD EPYC, Intel Xeon).", "single points in PBEsol, RPBE, optB86b-vdW, in our DFT code, 2 runs (191 to 192 atoms): 311 to 330 s each on 8 vCPUs (AMD EPYC).", "relaxations of a reference crystal or molecule in each functional, in our DFT code, 8 runs (2 to 36 atoms): 6 to 49 s each on 8 vCPUs (AMD EPYC).", "a search for forms and paths with the learned potential PET-OMat-S 1.0, which only proposes structures (191 atoms): 1,196 s on 8 vCPUs (AMD EPYC).", "a stretch of the search for the lowest path, which is many r²SCAN relaxations and elastic bands, in our DFT code (191 atoms): 400 s on one H100.", "r²SCAN single points at the full cutoff, on the fine mesh with a search for lower electronic states, and on the coarse mesh, in our DFT code, 6 runs (191 to 192 atoms): 40 to 55 s each on one H100.", "single points in PBEsol, RPBE, optB86b-vdW, in our DFT code, 2 runs (191 to 192 atoms): 19 to 46 s each on one H100.", "a search for single sites' forms with the learned potential PET-OMat-S 1.0, which only proposes structures, 2 runs (191 to 192 atoms): 125 to 1,089 s each on 4 vCPUs (AMD EPYC).", "r²SCAN relaxations of one site, in our DFT code, 2 runs (191 to 192 atoms): 166 to 188 s each on 8 vCPUs (AMD EPYC, AMD EPYC 9755)."]}